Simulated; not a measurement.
{"material": "amorphous Zr₅₀Nb₂₉Ta₂₁", "nominal_atomic_percent": {"Nb": 29.0, "Ta": 21.0, "Zr": 50.0}, "how_its_cells_were_made": "The learned potential PET-MAD-S 1.6 cooled 6 melts of about 100 atoms (starting temperature 2100 to 2500 K) at 16 to 60 K/ps, with its pressure corrected to DFT's, to 45% of their starting temperature, and then to 300 K in a few ps. VASP, in r²SCAN at one k-point, without spin, then relaxed each glass's atoms and volume at 0 K. So fast a quench leaves more disorder than a real glass has, and the composition may really crystallise or unmix.", "cell": "Number 4 of 5. One cell's values scatter about the glass's.", "atoms_in_the_cell": {"Nb": 29, "Ta": 21, "Zr": 50}, "structure": {"method": "A learned potential's quench, relaxed in r²SCAN by VASP.", "cubic_cell_side_angstrom": 12.759, "positions_angstrom": {"Nb": [[3.11, 5.94, 2.61], [11.39, 11.22, 2.07], [4.23, 5.44, 10.68], [9.05, 7.45, 2.3], [2.78, 7.55, 9.89], [11.09, 3.47, 11.43], [0.13, 8.05, 11.47], [9.64, 7.96, 11.82], [2.96, 0.33, 12.47], [0.54, 7.01, 8.51], [5.03, 8.18, 11.36], [12.08, 3.87, 5.16], [5.23, 5.98, 0.58], [6.55, 1.57, 10.52], [8.92, 5.36, 12.69], [3.23, 3.91, 0.23], [4.88, 2.84, 6.12], [0.98, 7.57, 2.29], [5.81, 6.78, 3.2], [10.51, 3.36, 7.85], [5.69, 8.22, 5.82], [8.49, 3.65, 10.22], [5.85, 10.72, 0.52], [12.2, 11.78, 8.36], [0.96, 12.49, 1.6], [5.15, 12.01, 10.87], [9.58, 10.91, 9.51], [4.92, 1.11, 4.05], [1.1, 9.84, 0.8]], "Ta": [[11.44, 8.57, 1.3], [2.54, 12.52, 9.64], [12.51, 1.5, 6.65], [7.32, 0.21, 5.49], [8.72, 10.06, 1.33], [7.9, 4.98, 2.68], [7.51, 2.45, 3.83], [4.11, 8.53, 1.34], [9.34, 4.5, 5.23], [0.22, 9.16, 6.52], [11.29, 8.76, 9.39], [7.41, 12.37, 9.14], [8.37, 5.32, 7.92], [7.27, 6.27, 10.7], [6.78, 12.21, 2.77], [2.78, 1.99, 2.18], [10.03, 1.84, 5.17], [4.03, 5.9, 5.36], [0.2, 4.31, 7.81], [2.4, 6.88, 12.63], [7.08, 7.89, 0.57]], "Zr": [[9.85, 1.09, 10.08], [7.24, 10.41, 7.09], [1.16, 4.88, 10.71], [2.21, 0.51, 4.68], [2.96, 8.35, 7.04], [12.48, 1.57, 3.28], [5.09, 3.84, 2.86], [5.45, 1.2, 0.85], [2.3, 3.53, 4.89], [7.39, 9.72, 10.93], [10.7, 5.81, 9.94], [4.96, 0.42, 7.76], [8.57, 8.01, 8.65], [9.41, 0.47, 2.63], [10.45, 3.47, 2.28], [11.27, 8.81, 4.22], [10.72, 10.57, 12.0], [7.83, 2.37, 7.37], [5.6, 7.06, 8.36], [8.08, 12.39, 12.36], [8.88, 10.7, 4.33], [1.98, 11.56, 6.89], [6.58, 4.91, 5.63], [0.33, 12.04, 11.44], [1.24, 9.87, 9.31], [2.98, 5.1, 7.96], [8.3, 2.47, 0.56], [4.56, 10.2, 8.71], [3.07, 10.14, 11.69], [6.36, 9.44, 3.19], [1.14, 6.41, 5.33], [0.83, 4.4, 2.27], [11.84, 5.82, 0.27], [5.75, 3.95, 8.73], [4.81, 11.11, 5.33], [10.99, 0.98, 0.25], [3.77, 11.54, 2.28], [3.4, 8.46, 4.14], [11.25, 6.09, 3.52], [0.75, 2.39, 12.73], [0.16, 1.86, 9.63], [10.23, 9.74, 6.84], [8.43, 7.4, 5.3], [2.44, 2.01, 7.54], [6.12, 3.78, 12.15], [11.01, 6.54, 6.84], [3.52, 2.46, 10.41], [9.81, 0.02, 7.25], [11.86, 11.86, 5.07], [1.23, 10.32, 3.8]]}}, "density": {"method": "The volume that VASP's r²SCAN gave after the learned potential's quench.", "known_error": "Against 31 measured amorphous metals it was 3% high on average, and its root-mean-square error in a change was 9%.", "g_per_cm3": 8.84}, "resistivity": {"method": "Calculated by the Kubo–Greenwood formula, in r²SCAN without spin, by our plane-wave PAW DFT code, at 500 eV on a shifted 3×3×3 mesh. The formula's delta function is broadened to a half-width of 0.1 eV at 1/e of its height. The conductivity is averaged over the axes. The structure is VASP's relaxed one, with no thermal motion, so the temperature enters only by the Fermi function. Spin–orbit coupling, localisation beyond the cell, and a real sample's impurities, voids and surfaces are left out.", "known_error": "It narrowly missed our bar on 93 measured amorphous metals with under 40% of Mn, Fe and Co. It was about 10% low on average, and the root-mean-square error of the logarithm was 26% (32% among films), against 53% for one constant. By a split made afterwards, the 71 that are based on transition metals give 21% against 28%, with 83% of clearly different pairs in the right order, where our bar is 85%. All ten that measure over 300 µΩ cm came out at 0.4 to 0.7 of that. Only one of the 93 held nitrogen, and none was a boride or phosphide of an early transition metal.", "cautions": ["Some of these results are doubtful; see the notes after them."], "at_300_k_microohm_cm": 136.0, "at_other_broadenings_microohm_cm": {"0.05 eV": 143.0, "0.2 eV": 129.0, "0.4 eV": 122.0}, "notes_on_the_results": {"cautions": ["In this cell, the program found no broadening at which the conductivity is level at 300 K.", "Among the checked alloys that were calculated at 100 to 200 µΩ cm, one constant did as well as this method (22%), so a small difference from another such alloy may not be real."]}}, "density_of_states": {"method": "Our sums over the same levels, in r²SCAN without spin, by our plane-wave PAW DFT code, each broadened by exp(−x²/s²) with s = 0.15 eV, and counting both spins.", "known_error": "It wasn't checked against measurements. A measured Sommerfeld coefficient is larger than the bare one, by the electrons' coupling to vibrations and spins.", "at_the_fermi_level_per_ev_and_atom": 1.1}, "run_times": ["r²SCAN ground state and Kubo–Greenwood sums in our DFT code (100 atoms): 445 s on 16 vCPUs (AMD EPYC)."]}